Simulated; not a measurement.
{"formula": "Rb2PdSnBr6", "space_group": "Fm-3m", "property": "Bader charges", "method": {"name": "r²SCAN+rVV10, with Bader's analysis of the density", "program": "our DFT code", "known_error": "In our tests on over 100 crystals, our DFT code's and VASP's mean charges of an element differed by 0.01 e in the median, and by about 0.3 e at most, in perchlorates, where our DFT code's match a calculation with all the electrons."}, "notes": ["A Bader charge is not an oxidation state: in a salt it's usually smaller, and in an alloy it also counts how the atoms share the space.", "Our own script averages the atoms' charges, and gives any maximum of the density on a bond between two like atoms of a non-metal or metalloid to those atoms.", "Electrons between the atoms, as in an electride, count as an atom's unless the density has a maximum there.", "The values leave out spin–orbit coupling.", "The remaining notes are on the crystal's structure and ground state.", "Without a U, r²SCAN+rVV10 can turn an insulating oxide or halide with moments into a metal.", "r²SCAN+rVV10 can give a metal moments that are too large, or that the real one lacks, and can choose the wrong order."], "caution": "The crystal's structure or ground state is in some doubt; see the notes after the results.", "structure": {"cell": {"a": 10.845}, "sites": [["Rb", "8c", 0.25, 0.25, 0.25], ["Pd", "4a", 0, 0, 0], ["Sn", "4b", 0.5, 0.5, 0.5], ["Br", "24e", 0.2428, 0, 0]], "relaxed_in": "r²SCAN+rVV10", "starting_structure": "a calculated one from the Open Quantum Materials Database"}, "values": {"mean_charges_e": {"Rb": 0.88, "Pd": 0.49, "Sn": 1.29, "Br": -0.59}, "mean_basin_volumes_Å3": {"Rb": 30.9, "Pd": 16.9, "Sn": 19.3, "Br": 36.8}}, "ground_state": {"method": "r²SCAN+rVV10", "program": "our DFT code", "energy_above_hull_meV_per_atom": 87, "magnetic_order": "antiferromagnetic"}, "notes_on_the_results": {"notes": ["The remaining notes are on the crystal's structure and ground state.", "In its magnetic order, a distortion shifts atoms by up to 0.01 Å, which is averaged out in the structure that is given."]}, "run_times": {"this_property": ["Our DFT code, r²SCAN+rVV10 single point with Bader charges (20 atoms, 256 k-points, spin-polarised): 64 s on 16 vCPUs (Intel Xeon)."]}}